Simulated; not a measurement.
{"formula": "ErCu(TeO3)2Cl", "space_group": "P2_1/c", "property": "relaxed structure and formation energy", "method": {"name": "r²SCAN", "program": "our DFT code", "known_error": "On compounds of trivalent lanthanides with 4f in the core in our tests, it missed measured volumes by 1.5% and five formation enthalpies by 0.1 eV per atom on average. Its competing phases and elements may have used any of our builds. Put on one zero, their energies agreed within 0.13 meV per atom in nine of ten, but about one magnetic run in fifty ended in another state."}, "notes": ["A learned potential took the relaxation's first steps, and DFT finished it. No distortion of lower symmetry was looked for, except any that an order of spins or orbitals brings, so the crystal may be unstable against one.", "The hull is built from a list of measured and predicted phases of these elements, in the same method. Most of those were relaxed by a learned potential and then loosely by DFT, which in a few left the potential's cell as it was.", "A label such as Te1 counts that element's sites, in the structure's order.", "Our list of phases has no other structure of this formula, so none was compared.", "Er is calculated as trivalent, with its 4f electrons held in the core, so their moment and levels are left out. Its PAW file is pslibrary's, regenerated with an added f projector that was set by agreement with VASP.", "Its gap is called direct or indirect in the zone of the magnetic cell, which is twice as large as the crystal's primitive cell and folds its bands.", "It has no run with spin–orbit coupling, since our DFT code can't add it with our PAW files that hold 4f electrons in the core, and we run VASP with it for magnetic cells of at most 48 atoms, where this one has 88.", "The calculation leaves out spin–orbit coupling, which may narrow its gap.", "r²SCAN can choose the wrong magnetic order, or give one to a crystal that really has none."], "caution": "Some of these results are doubtful; see the notes after them.", "values": {"formation_energy_eV_per_atom": -1.744, "energy_above_hull_meV_per_atom": 0, "band_gap_eV": 1.92, "gap_is_direct": false, "least_direct_gap_eV": 1.94, "density_g_per_cm3": 5.73, "volume_Å3_per_atom": 16.27, "magnetic_order_without_4f_moments": "antiferromagnetic", "kind_of_order_is_decided_in_this_method": true, "net_moment_without_4f_moments_μB_per_formula_unit": 0.0, "dimensions_of_bonding": 3, "is_polar": false, "nearest_neighbours_Å": {"Te–O": 1.87, "Cu–O": 1.9, "Er–O": 2.28, "Cu–Cl": 2.75}, "neighbours": {"Er": "8 O at 2.28 to 2.51 Å", "Cu": "4 O at 1.90 to 1.99 Å and 1 Cl at 2.75 Å [distorted CuO₄Cl square pyramid]", "Te1": "3 O (2 at 1.89 and 1 at 1.91 Å) and 1 Cl at 3.11 Å [TeO₃ trigonal pyramid]", "Te2": "3 O (1 at 1.87, 1 at 1.89 and 1 at 1.91 Å) [TeO₃ trigonal pyramid]", "Cl": "1 Cu at 2.75 Å and 1 Te at 3.11 Å (Cu–Cl–Te 106°)", "O1, O2, O5 and O6": "1 Te at 1.89 to 1.91 Å, 1 Cu at 1.90 to 1.99 Å (Te–O–Cu 114 to 126°) and 1 Er at 2.28 to 2.51 Å", "O3 and O4": "1 Te at 1.87 to 1.89 Å and 2 Er at 2.28 to 2.35 Å"}, "shortest_distances_of_other_pairs_Å": {"Er–Cu": 3.35, "Er–Er": 3.73}, "lowest_mixture_of_other_formulas": [{"formula": "Er2Te4O11", "space_group": "C2/c", "share_of_atoms": 0.343, "formation_energy_eV_per_atom": -2.016, "structure_is_from": "the Materials Project"}, {"formula": "Er(TeO3)Cl", "space_group": "Pnma", "share_of_atoms": 0.303, "formation_energy_eV_per_atom": -2.369, "structure_is_by_analogy": true}, {"formula": "Cu4Te5O12Cl4", "space_group": "P4/n", "share_of_atoms": 0.253, "formation_energy_eV_per_atom": -0.965, "structure_is_from": "the Materials Project"}, {"formula": "CuO", "space_group": "C2/c", "share_of_atoms": 0.101, "formation_energy_eV_per_atom": -0.771, "structure_is_from": "the Materials Project"}], "energy_above_that_mixture_meV_per_atom": -13}, "measured": ["Measured at an unlisted temperature: a = 5.385 Å, b = 14.904 Å, c = 9.108 Å and β = 98.68° (Shen and Mao, Inorganic Chemistry, 2005; COD 4309282). The relaxed volume is 0.9% smaller. In the measured cell, the relaxed fractional coordinates put every atom within 0.11 Å of its measured place.", "Measured: volume 16.42 Å³/atom (293 K, diffraction)."], "structure": {"cell": {"a": 5.365, "b": 14.855, "c": 9.09, "beta": 98.82}, "sites": [["Er", "4e", 0.2457, 0.0868, 0.4756], ["Cu", "4e", 0.2318, 0.226, 0.1798], ["Te", "4e", 0.2494, 0.6498, 0.7772], ["Te", "4e", 0.2713, 0.5904, 0.2932], ["Cl", "4e", 0.2266, 0.1038, 0.952], ["O", "4e", 0.0037, 0.1737, 0.6051], ["O", "4e", 0.0246, 0.6786, 0.2185], ["O", "4e", 0.1256, 0.5177, 0.1352], ["O", "4e", 0.3787, 0.5432, 0.8729], ["O", "4e", 0.4683, 0.1406, 0.2984], ["O", "4e", 0.4881, 0.2117, 0.5978]], "relaxed_in": "r²SCAN", "before_relaxation": {"source": "a measured one from the Crystallography Open Database", "space_group": "P2_1/c", "cell": {"a": 5.385, "b": 14.904, "c": 9.108, "beta": 98.68}, "sites": [["Er", "4e", 0.2442, 0.0867, 0.4733], ["Cu", "4e", 0.2268, 0.2237, 0.1715], ["Te", "4e", 0.25, 0.6518, 0.7817], ["Te", "4e", 0.2755, 0.5881, 0.294], ["Cl", "4e", 0.2306, 0.1095, 0.9463], ["O", "4e", 0.002, 0.1747, 0.6013], ["O", "4e", 0.034, 0.6761, 0.2275], ["O", "4e", 0.124, 0.5174, 0.1359], ["O", "4e", 0.378, 0.5433, 0.8719], ["O", "4e", 0.466, 0.1417, 0.2933], ["O", "4e", 0.485, 0.2113, 0.5966]]}}, "notes_on_the_results": {"notes": ["Through its 8 O, Er shares edges with 2 Er, 2 Cu and 2 Te, and corners with 4 Te. Through its 1 Cl and 4 O, Cu shares edges with 2 Er, and corners with 5 Te. Through its 1 Cl and 3 O, Te1 shares an edge with 1 Er, and corners with 2 Er and 3 Cu. Through its 3 O, Te2 shares an edge with 1 Er, and corners with 2 Er and 2 Cu.", "The formation energy is relative to hcp Er (taken without spin, though weak 5d moments would lower that metal by about 20 meV per atom in r²SCAN with 4f frozen), fcc Cu, trigonal Te, Cl₂ molecules and O₂ molecules.", "The relaxed crystal is itself among the listed phases, one from the Materials Project, and the Materials Project or the COD lists a sample in its space group.", "Holding 4f in the core leaves false steps in formation energy from one lanthanide to the next. In our tests against measurement, and relative to La₂O₃, the sesquioxides in plain r²SCAN are bound too weakly by 0.4 eV for each Pr, 0.25 for Nd and 0.1 for Sm, and too strongly by up to 0.1 for Tb to Er and 0.2 for Tm. Gd's and Lu's, with 4f in the valence, are 0.15 and 0.2 too weak on that scale. The steps are smaller in alloys. The energy above the hull mostly cancels these steps. r²SCAN binds monovalent Cu in oxides too weakly against divalent Cu and the metal, by about 0.1 eV for each Cu atom in our test against measurement. So it makes Cu₂O unstable against CuO and Cu, though the real one is stable. r²SCAN binds monovalent Cu in halides too weakly against divalent Cu and the metal, by 0.3 to 0.5 eV for each Cu atom in our tests against measurement. So it makes the real CuCl, CuBr and CuI unstable, and halides with less Cu too stable. A frozen 4f shell overstates the lanthanides' contraction. In our r²SCAN tests against measured cells, insulators' volumes were typically 2% too large with Pr or Nd and 1 to 2% too small with Dy to Tm, against 0.5% too large with Y, La or Lu.", "Without a U, the gap in r²SCAN of a compound with moments on an open d shell can be several times too narrow."]}, "run_times": {"relaxation_and_ground_state": ["The learned potential PET-OMat, first guess at the structure, which DFT may not use (44 atoms): 14 s on 4 vCPUs (AMD EPYC).", "Our DFT code, r²SCAN single point, 20 runs: from 11 s (44 atoms, 20 k-points, light settings) to 2.2 min (88 atoms, 32 k-points, spin-polarised) on 16 vCPUs (AMD EPYC), summing to 13 min.", "Our DFT code, r²SCAN relaxation (44 atoms, 20 k-points, spin-polarised, 9 steps): 70 s on 16 vCPUs (AMD EPYC).", "Our DFT code, r²SCAN single point with band energies, 3 runs (88 atoms, 32 k-points, spin-polarised): from 2.4 min (bands at 10 k-points) to 3.8 min (bands at 40 k-points) on 16 vCPUs (AMD EPYC), summing to 9.1 min.", "Together these used 6.2 vCPU-hours."]}}